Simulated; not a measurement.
{"formula": "CuPt3O8", "space_group": "R-3m", "property": "magnetic ground state among collinear orders", "method": {"name": "r²SCAN+U+rVV10 (U = 3 eV on Cu)", "program": "dft", "known_error": "It can choose the wrong order, or give one to a crystal that really has none, and on three antiferromagnets of divalent Cu in our tests, r²SCAN with a U made the strongest coupling 1.3 to 1.9 times the measured one. Its competing phases and elements may have used one too. Put on one zero, their energies agreed within 0.13 meV per atom in nine of ten, but about one magnetic run in fifty ended in another state."}, "notes": ["The moments are spins alone, and a site's is that within a sphere whose radius is about 0.4 of its atom's shortest bond.", "A label such as O2 counts that element's sites, in the structure's order.", "The values with spin–orbit coupling rest on a further run, with no atom moved and the spins started along c. All the others leave it out.", "The ground state's two gaps alone don't show whether spin–orbit coupling has inverted the bands."], "caution": "Some of these results are doubtful; see the notes after them.", "values": {"magnetic_order": "antiferromagnetic", "kind_of_order_is_decided_in_this_method": true, "net_moment_μB_per_formula_unit": 0.0, "site_moments_μB": {"Cu": [0.86, -0.86], "Pt": [0.15, -0.15], "O2": [0.23, -0.23]}, "with_spin_orbit": {"sizes_of_spin_moments_μB": {"Cu": 0.86, "O": {"from": 0.0, "to": 0.23}}}, "without_it_on_the_same_k_points": {"sizes_of_spin_moments_μB": {"Cu": 0.86, "O": {"from": 0.0, "to": 0.23}}}, "list_of_orders": [{"order": "the ground state's order (spins opposed in all of the Cu–Cu pairs at 5.53 Å)", "energy_meV_per_magnetic_atom": -16.4}, {"order": "parallel spins", "energy_meV_per_magnetic_atom": 0}, {"order": "spins opposed in 1/3 of the Cu–Cu pairs at 5.53 Å", "energy_meV_per_magnetic_atom": 108}, {"order": "spins opposed in 2/3 of the Cu–Cu pairs at 5.53 Å", "energy_meV_per_magnetic_atom": 116}]}, "structure": {"cell": {"a": 6.149, "c": 12.678}, "sites": [["Cu", "3a", 0, 0, 0], ["Pt", "9e", 0.5, 0, 0], ["O", "6c", 0, 0, 0.2569], ["O", "18h", 0.1637, 0.8363, 0.593]], "relaxed_in": "r²SCAN+U+rVV10 (U = 3 eV on Cu)", "starting_structure": "a calculated one from the Alexandria database"}, "ground_state": {"method": "r²SCAN+U+rVV10", "program": "dft", "energy_above_hull_meV_per_atom": 122}, "notes_on_the_results": {"notes": ["By their coarse meshes of k-points, the list's energies can be several meV off.", "Spins are opposed in all of the Cu–Cu pairs at 5.52 Å and in none at 6.15 Å. The spins form alternating (001) layers, 4.2 Å apart.", "This is the lowest state found from nine collinear starts. The list's distances and energies, per Cu, are from rougher runs with fewer k-points, on the structure relaxed from parallel spins. With the two compared states relaxed and with the full k-points, this state lies 16.6 meV per Cu below parallel spins. The list leaves out the state without moments, which lies at +526.", "The electrons with a U may settle in several states, and this is the lowest that a search found in this cell.", "The crystal comes out as a metal with its U, which suits insulators: a U favours moments, and an order of charges or orbitals that would open a gap can be missed."]}}